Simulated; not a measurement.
{"fragment": "BH2N(CH3)2", "formula": "BC2H8N", "face": "Mo(321)", "about": "Part of a network of reactions for the thermal atomic layer deposition of Mo on itself. The slab was cut from the crystal at rev-vdW-DF2's lattice (a = 3.149 Å), and is 8.2 Å thick, with its lowest 45% of atoms held. It has narrow (110) terraces, between close-packed steps. In rev-vdW-DF2's tests of this slab with Cl, CO and an adatom, a finer k-mesh than the energies' moved an energy of adsorption by up to 0.02 eV (0.9%), a wider cell (where the site was the same) by 0.010 eV (0.5%), and more held layers by 0.007 eV (0.4%), where the percentages are of those energies' mean size.", "method": "Plane-wave PAW DFT. rev-vdW-DF2 made the structures and vibrations, from starts that learned potentials proposed, and r²SCAN+rVV10, optB88-vdW and RPBE are single points on those structures. optB88-vdW is close kin to rev-vdW-DF2, so their agreement shows little, and RPBE has no dispersion, so it binds large fragments too weakly. A star marks what is adsorbed. Each fragment is alone in its cell on a clean face, where a film that grows is crowded and rough. Energies are electronic, with no zero-point energy unless they say so. The slab is Mo66, with its lowest 30 atoms held, in a cell of 1.11 nm² by 25 Å, with a dipole correction. Its k-mesh is 2×2 shifted for structures and 3×3 for energies, which are extrapolated from a Gaussian smearing of 0.2 eV. Each energy had a search for lower electronic states. rev-vdW-DF2's also tested for a magnet, and the other methods have spin only where it found one. Free molecules and solids were relaxed in rev-vdW-DF2 too, in cells and meshes of their own, and each method has one cutoff for them and the slab. Atoms count as bonded within 1.22 times the sum of their covalent radii plus 0.1 Å, and hollows of different stacking aren't told apart. Wavenumbers are with the slab held still, so by the reduced mass the stretch of a bond to one of its atoms is too low, by up to about half where that atom is much the lighter.", "search": "The learned potential PET-MAD relaxed 112 starts, which were made by docking it at random sites. It then tried 64 changes to the lowest. Another learned potential relaxed 144 more starts. DFT relaxed 5 of the proposed structures.", "known_errors": ["Against 9 binding energies of H, O and small molecules on Ru, Rh and Ir, derived from measurements, the mean absolute error was 0.33 eV (29% of the mean size) in rev-vdW-DF2, 0.49 (43%) in r²SCAN+rVV10, 0.33 (29%) in optB88-vdW and 0.29 (25%) in RPBE. In rev-vdW-DF2, all of them were too strong. RPBE's error is mostly that of NH₃ and two alkanes, which it binds too weakly or not at all. In rev-vdW-DF2, 7 differences between them of over 0.2 eV (0.61 on average) were 25% off, and 100% had the right sign. So rev-vdW-DF2 missed our pass mark (0.2 eV and 25%, with differences under 50% off and 85% right in sign). Trends between faces are barely tested. No measured case had a halogen, a precursor or a large ligand, or was on Mo or a compound.", "A random 75 early fragments were searched again, about three times as hard and from another seed. In rev-vdW-DF2 that found a state over 0.1 eV lower (3% of a mean formation energy) in 6 of them, by at most 0.8 eV. The larger ones among them had had about 50 to 65 starts on PET-MAD, where later ones have 112."], "first_starts_that_became_something_else_on_PET-MAD": {"BN(CH3)2* + 2 H*": 1, "BHN(CH3)2* + H*": 1}, "adsorption_energy_eV": {"reaction": "BH2N(CH3)2(g) → BH2N(CH3)2*", "rev-vdW-DF2": -2.35, "r²SCAN+rVV10": -2.66, "optB88-vdW": -2.24, "RPBE": -1.33, "range": "1.33 eV, 62% of their mean size (0.42 eV without RPBE)", "signs": "agree"}, "formation_energy_eV": {"reaction": "BH3(g) + NH3(g) + 2 CH4(g) → BH2N(CH3)2* + 3 H2(g)", "rev-vdW-DF2": -2.14, "r²SCAN+rVV10": -2.18, "optB88-vdW": -2.03, "RPBE": -0.61, "range": "1.57 eV, 90% of their mean size (0.15 eV without RPBE)", "signs": "agree"}, "desorption": {"about": "Whole, by detailed balance with an ideal gas, assuming that every collision sticks with no barrier, on 15 sites a nm². It may react sooner. The adsorbate's atoms vibrate harmonically on a rigid slab, with imaginary modes and those under 50 cm⁻¹ raised to that, which understates the entropy of what is loosely bound.", "°C": [200, 300, 400], "rev-vdW-DF2_zero_point_change_on_adsorbing_eV": -0.01, "free_energy_of_adsorption_at_10_Pa_eV": {"rev-vdW-DF2": [-1.03, -0.76, -0.49], "r²SCAN+rVV10": [-1.35, -1.07, -0.8], "optB88-vdW": [-0.92, -0.65, -0.37], "RPBE": [-0.02, 0.26, 0.53]}, "log10_rate_constant_per_s": {"rev-vdW-DF2": [-7.0, -2.7, 0.3], "r²SCAN+rVV10": [-10.3, -5.4, -2.0], "optB88-vdW": [-5.8, -1.7, 1.2], "RPBE": [3.9, 6.3, 7.9], "range": [14.2, 11.7, 9.9], "range_without_RPBE": [4.5, 3.7, 3.2]}}, "in_rev-vdW-DF2": {"bonded": "B to 3 Mo; H to 1 Mo (×2); N to 1 Mo", "bonds_to_the_slab_Å": {"B1–Mo(s)": [2.32, 2.36, 2.41], "H2–Mo(s)": [1.96], "H3–Mo(s)": [2.0], "N4–Mo(s)": [2.26]}, "own_bonds_Å": {"B1–H2": 1.29, "B1–H3": 1.28, "B1–N4": 1.51, "N4–C5": 1.48, "N4–C9": 1.47}, "bader_charge_e": -0.61, "bader_charges_e": {"B1": 1.14, "N4": -1.36, "C5": 0.3, "C9": 0.32}, "work_function_eV": {"clean": 4.45, "with_it": 3.83}, "d_band_centre_of_the_bonded_atoms_when_clean_eV": -0.17, "largest_move_of_a_slab_atom_Å": 0.16, "wavenumbers_cm-1": "71 112 138 207 218 239 263 353 427 472 500 658 777 917 995 1018 1071 1086 1134 1167 1230 1256 1385 1407 1413 1430 1438 1448 1883 1973 2884 2906 2949 2980 2984 3013", "poses_and_their_eV_above_it_on_the_structures_mesh": [["B to 3 Mo; H to 1 Mo (×2); N to 1 Mo", 0.0], ["B to 3 Mo; H to 1 Mo (×2); N to 1 Mo", 0.02], ["B to 3 Mo; H to 1 Mo (×2); N to 1 Mo", 0.08], ["B to 4 Mo; H to 1 Mo (×2); N to 1 Mo", 0.12], ["B to 4 Mo; H to 1 Mo (×2); N to 1 Mo", 0.21]], "structure_Å": "B1 0.00 0.00 1.39; H2 -0.39 1.15 1.81; H3 -0.99 -0.80 1.30; N4 1.19 -0.51 2.15; C5 1.83 0.40 3.12; H6 2.83 0.03 3.38; H7 1.93 1.40 2.68; H8 1.22 0.47 4.04; C9 1.12 -1.88 2.69; H10 2.13 -2.27 2.88; H11 0.63 -2.55 1.96; H12 0.54 -1.89 3.63; Mo(s) -0.93 -0.62 -0.69; Mo(s) 2.01 -0.18 0.08; Mo(s) -0.02 1.89 0.03"}, "run_times": ["a search for a fragment's poses with the learned potential PET-MAD (78 atoms): 606 s on 16 vCPUs (Intel Xeon).", "relaxations with a learned potential, and not DFT (78 atoms): 8 s on one shared H100.", "rev-vdW-DF2 relaxation of a slab, 6 runs (66 to 78 atoms): 29 to 215 s each on 16 vCPUs (AMD EPYC, Intel Xeon).", "rev-vdW-DF2 single point on a slab, with a search for lower electronic states, 3 runs (66 to 78 atoms): 16 to 575 s each on 16 vCPUs (AMD EPYC, Intel Xeon).", "r²SCAN+rVV10 single point on a slab, with a search for lower electronic states, 2 runs (66 to 78 atoms): 117 to 198 s each on 16 vCPUs (AMD EPYC).", "optB88-vdW single point on a slab, with a search for lower electronic states, 2 runs (66 to 78 atoms): 36 to 144 s each on 16 vCPUs (AMD EPYC, Intel Xeon).", "RPBE single point on a slab, with a search for lower electronic states, 2 runs (66 to 78 atoms): 34 to 60 s each on 16 vCPUs (AMD EPYC).", "rev-vdW-DF2 force constants of an adsorbate by finite differences in the DFT code, 2 runs (78 atoms): 1,333 to 2,279 s each on 16 vCPUs (Intel Xeon)."]}